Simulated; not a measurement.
{"formula": "K2Cu2SeS", "space_group": "Amm2", "property": "electric field gradients and quadrupole couplings", "method": {"name": "r²SCAN+rVV10", "program": "dft", "known_error": "In our tests on 74 crystals, 83 quadrupole couplings of various elements lay typically 10% from the measured ones, and within 25% four times in five, though small ones can be far off."}, "notes": ["The gradients are for atoms at rest. Vzz is the tensor's principal value of largest size. A coupling is the size of eQVzz/h, for the isotope's tabulated quadrupole moment Q (Stone, IAEA, INDC(NDS)-0833, 2021). A site's number counts its element's sites in the structure's order.", "The remaining notes are on the crystal's structure and ground state.", "r²SCAN+rVV10 puts Cu's and Ag's filled d levels too high, so such a compound's gap is typically 0.6 to 1.1 eV too narrow, and can close."], "caution": "Some of these results are doubtful; see the notes after them.", "values": {"sites": {"K1": {"Vzz_1e21_V_per_m2": 1.03, "asymmetry": 0.03, "isotope": "39K", "quadrupole_coupling_size_MHz": 1.5, "highest_NQR_line_MHz": 0.751}, "K2": {"Vzz_1e21_V_per_m2": 1.06, "asymmetry": 0.25, "isotope": "39K", "quadrupole_coupling_size_MHz": 1.55, "highest_NQR_line_MHz": 0.782}, "Cu": {"Vzz_1e21_V_per_m2": -8.77, "asymmetry": 0.07, "Vzz_axis": "along its bonds to S and Se", "isotope": "63Cu", "quadrupole_coupling_size_MHz": 46.6, "highest_NQR_line_MHz": 23.3}, "Se": {"Vzz_1e21_V_per_m2": -12.5, "asymmetry": 0.9}, "S": {"Vzz_1e21_V_per_m2": -5.41, "asymmetry": 0.51, "isotope": "33S", "quadrupole_coupling_size_MHz": 9.08, "highest_NQR_line_MHz": 4.73}}}, "structure": {"cell": {"a": 4.888, "b": 4.723, "c": 14.391}, "sites": [["K", "2a", 0, 0, 0], ["K", "2b", 0.5, 0, 0.2987], ["Cu", "4c", 0.251, 0, 0.6424], ["Se", "2a", 0, 0, 0.7749], ["S", "2b", 0.5, 0, 0.5196]], "relaxed_in": "r²SCAN+rVV10", "starting_structure": "a guess, made by putting other elements into another crystal's structure, and relaxing or resizing it with learned potentials"}, "ground_state": {"method": "r²SCAN+rVV10", "program": "dft", "energy_above_hull_meV_per_atom": 27, "magnetic_order": "none"}, "notes_on_the_results": {"notes": ["Among the atoms of Cu, Vzz lies along 2 different directions.", "By Löwdin's projections, Cu's d orbitals hold 9.79 electrons, and dxy + dx²−y² − (dxz + dyz)/2 − dz² is +0.16, with z along the axis of Vzz. These counts move charge from anions to cations, so they compare only between sites with like neighbours, and to about 0.03 electron. A positive imbalance makes Vzz more positive, but uneven p orbitals, which aren't counted, often outweigh it.", "Where the asymmetry is near 1, Vzz's sign and axis say little."]}, "run_times": {"this_property": ["r²SCAN+rVV10 single point with electric field gradients (6 atoms, 216 k-points): 25 s on 4 vCPUs (Intel Xeon).", "r²SCAN+rVV10 single point (6 atoms, 216 k-points): 30 s on 4 vCPUs (Intel Xeon).", "Together these used 3.7 vCPU-minutes."]}}